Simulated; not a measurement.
{"film": "CuAl", "face": "η₂-CuAl(001)", "precursor": "Cu(acac)2", "co_reactants": ["AlI3", "H2"], "abbreviations": {"Hacac": "acetylacetone (enol), C5H8O2", "acac": "acetylacetonate, C5H7O2"}, "about": "A calculated cycle of thermal atomic layer deposition (ALD), in growth on one face of the film itself, so it says nothing of nucleation on another material. Its values are calculated, and use a measurement only where they say so. The precursor and the process may never have been tried, and volatility wasn't calculated. * marks an adsorbed species, (g) a gas and (s) a solid. Formulas show which atoms are joined, and no multiple bonds.", "caveat": "In rev-vdW-DF2's tests of this slab with Cl, CO and an adatom, a finer k-mesh than the energies' moved an energy of adsorption by up to 0.02 eV (1.6%), a wider cell (where the site was the same) by 0.01 eV (1.1%), and more held layers by 0.05 eV (3.6%), where the percentages are of those energies' mean size. The film is taken to be this form of the crystal, though it may grow in another, or be amorphous.", "series": ["Thermal ALD on η₂-CuAl(001) with AlI3 and then H2, in which the metal's precursor changes", "Thermal ALD on η₂-CuAl(001) from Cu(acac)2, in which the co-reactant changes", "Thermal ALD from Cu(acac)2 and AlI3 and then H2, in which the film or its face changes"], "conditions": "Cu(acac)2 at 10 Pa for 2 s, then AlI3 at 100 Pa for 10 s, then H2 at 100 Pa for 10 s, each followed by 5 s in vacuum. Single AlI3 units are in equilibrium with larger molecules, which are taken to land as such units with no barrier.", "method": {"slab": "The slab was cut from the crystal at rev-vdW-DF2's lattice (a = 12.064, b = 4.085, c = 6.914 Å), and is 11.3 Å thick, with its lowest 70% of atoms held and Al and Cu outermost. That cell is monoclinic, with β = 124.9°. In rev-vdW-DF2 it had the lowest surface energy of 43 endings of 6 low-index faces that aren't polar, each in its smallest cell, at chemical potentials midway between those of the film's equilibria with its two neighbouring solids.", "dft": "Plane-wave PAW DFT in our DFT code. Each adsorbed fragment and each step was calculated alone on a slab about 11 to 14 Å wide. Learned potentials proposed poses and paths, and rev-vdW-DF2 gave the structures and the adsorbates' harmonic vibrations. r²SCAN+rVV10, optB88-vdW and RPBE are single points on those. optB88-vdW is close kin to rev-vdW-DF2, so their agreement shows little. RPBE has no dispersion, and can leave a molecule unbound on those structures, which acts as a false barrier to its landing, so its kinetics means little for bulky precursors.", "network": "The steps were listed by rule: the loss of each ligand, the scissions of small fragments, chosen transfers of H and of ligands, and the ways to volatile products. A step outside that list may be faster. A metal complex or silane that any of our cycles doses is taken only in the pose in which it lands, even where a step makes it on the face. Some have a form that is lower by 0.2 to about 2 eV, so such a step can be far too slow. A larger ligand breaks down only by the one or two routes that a rough search with the learned potential PET-MAD found easiest, and takes H in one order. That choice matters: for one Ru precursor, adding other cycles' carbon fragments cut the growth 7 to 600 times, and the precursor's own deposition thousands of times. The co-reactant by itself runs on all this cycle's steps, which depend on the precursor's ligands, so its own deposit, and whether growth counts as self-limited, can differ greatly between cycles on one face.", "rates": "Harmonic transition-state theory, on the adsorbates' own modes less a saddle's lowest, with those under 50 cm⁻¹ raised to that, and ideal gases with their full entropy. There's no tunnelling, and equivalent paths count once. Diffusion and a molecule's landing in its adsorbed state are assumed to have no barrier. An atom joins or leaves a solid, with no barrier, as a bare adatom. On a flat face a lone one usually lies well above the solid, so the last ligand may leave more easily at a real step or island. A metal atom can also do so with one of the face's O, as at a kink, and in a further run with one halogen. Either can give etching, which may or may not be real. Where DFT's layers of a compound film's own elements, or of Al or Zn, gather into islands, atoms also pass straight between those and the solids, which can speed etching as well as growth, though a step's values are a lone adatom's. Other atoms first have to leave theirs.", "simulation": "Our own mean-field rate equations, with 15 sites a nm² and nothing fitted to measurements, ran from the clean face for up to 100 cycles. Residues can go on building up for thousands, so even a growth that isn't marked as still changing may later fall, or stop. By-products never return, one with a metal, Si or B but no C or H leaves no faster than its vapour pressure in that functional allows (where it isn't also a reactant, and the calculated solids and 100 Pa of O2 can make it up; RPBE's is often many powers of ten above the others', and can give false etching), and the face keeps its structure. In a cycle, residues stay on top and block the face, and a solid that their chemical potentials favour is only noted. The precursor was also run by itself, on the steps that all its cycles on this face share, and once more with its metal's carbides, nitrides, oxides and phosphides free to grow and one atomic layer of the film within reach. Any carbon of its own can also become graphite, with no barrier, in a third such run, and in no other. In those three its own O, and its N except on a nitride, are crowded as its other fragments are. No other solid has a surface of its own, so the model can miss the growth of an oxide that ends a real window. The cycles ended sooner only where they repeated exactly, or were very slow to integrate. Any others are marked as still changing if their deposit varied by over 5% plus 0.005 atoms a nm² in the last 30, unless they swing. A swing's mean can depend on the time steps. The metal and each calculated compound of the film's two elements can grow, with no barrier to nucleation or to mixing, though a bare metal atom reaches a compound only through its pure solid, and one atomic layer of the earlier film can react in each cycle, or in the whole of a reactant's run by itself. Many windows rest on that depth. Bare foreign adatoms that are under 1e-20 a site name no solid, unless the face also holds islands of them, or bare carbon chains.", "crowding": "A fragment's binding weakens as in DFT's layers of it, or of one with the same two or more atoms other than H, and steeply beyond the densest, which a small cell can make too sharp for a large ligand. Any other, and NH3, is raised by the layer's spreading pressure times its van der Waals footprint, and if it's volatile by at most its binding. Any attraction in DFT's layers is left out, unless single atoms gather into islands. A gas with a calculated vapour pressure counts as volatile above 1e-4 Pa, a sharp switch that can itself start or stop the growth. Only this cycle's own layers lend their curves, so another cycle on this face may crowd the same fragment differently. A molecule that may lie on top of the layer takes almost no room, so one that evaporates slowly can pile up past a layer. A metal complex's saddle is raised as its reactants are, and any other by the mean of its two sides. There are no hydrogen bonds between unlike species, so NH3 and H2O are hindered too much. In 5678 of our rev-vdW-DF2 calculations of a fragment or a saddle in a layer of another, made after this rule was chosen, the mean rise was 0.52 eV, and 0.80 eV by this rule, whose mean error was 0.50 eV (77% of the rises' mean size). 40% of those layers were of O, CO, Cl or F, and 75% on pure metals. A full layer can jam, since a step's products need their whole size in it, which can give a false lack of growth. Growth can be very sensitive to those sizes: making one residue 7% smaller cut one cycle's a hundredfold, and giving fragments that differ only in H their own sizes, in place of one, moved some onsets by over 200 K, in several functionals alike. The model also assumes that H crowds only H, that bare metal atoms crowd only each other, that a co-reactant's own O, N, halogen, Si, B, Al or Zn species crowd only each other (but for O beside a halide or oxide precursor), and that all the rest crowd each other. In DFT's layers those groups do crowd each other. The assumption stands in for a real layer's defects and for reactions on top of it, so the groups' amounts can add up to more than a real face holds. One further run has a single group. Where a layer was calculated in two cells, and its lone fragment binds more strongly in the wider one than in the narrower, that gain is left out, as is any smaller repulsion."}, "checks_against_measurements": ["This model missed our pass mark against published processes (70% of each outcome right, and temperatures within 50 K, better than guessing their median and 75% in order). So did an earlier version, whose cases guided its changes. It ran at its own doses, on flat faces, and is fitted to no case, but wasn't built blind to any. Growth counted, self-limited or not, at any temperature that the paper tried, unless one foreign solid stayed favoured. The figures are rev-vdW-DF2's. Its new cases are too few for a pass. Of 6 processes that grew the metal, it grew it in 3, but all of those are just old cases with one more dose. In 6 that grew an oxide or a nitride, it grew no metal, but nothing else either. For 7 precursors, its temperatures of decomposition were a mean 219 K from the published ones (42% of the absolute temperature; +162 K with its sign), or 120 K (23%; +40 K) if their carbon can become graphite, against 85 K for guessing their median. Many of the published ones are only upper bounds, and one is disputed. On the old cases, which are no test of the changes, it grew the metal in 19 of the 24 that did (RPBE in 4, and rev-vdW-DF2 in 2 if every adsorbate crowds every other), and wrongly in 3 of the 11 that didn't. It was off by 78 K (16%; +58 K) in 18 lowest reported temperatures of growth, against 47 K for guessing, and by 267 K (50%; +255 K) in 8 of decomposition, or 126 K (24%; +37 K) with graphite, against 86 K. Temperatures outside 50 to 650 °C count as those ends, and without graphite 9 of the 15 precursors didn't decompose below 650 °C. Most of the processes that grew the metal burn the ligands of Ru, Rh or Ir, and none confirms the model's growth from a chloride, or of a silicide or an aluminide.", "The model also missed our pass mark on published processes for Co, Cu, Ni, Pt, W and four nitrides, with no silicide or aluminide among them. They were listed beforehand, but the model was then changed after runs on closely related cycles, and a few weren't calculated. In rev-vdW-DF2 it grew the metal in 13 of 15 that did (7 if every adsorbate crowds every other, and 4 in RPBE), though two of those were only a Cu precursor's own decomposition. The count stayed at 13 until more of nitrogen's steps were added, which made it 14, but that came after these results had been seen, so the gain is no test. It grew the metal in just 2 of 12 more that had been set aside as poorer tests. It grew a conducting nitride in 2 of 10 that did, and only from 450 °C. Of 28 that gave an oxide, another nitride or nothing, it wrongly grew the conductor in 11 (4 with that crowding), and nothing in 14. With O₂ or O₃ as the only co-reactant, all 12 processes of Co, Cu, Ni and W really gave oxides, but it gave the metal in 7. It was off by a mean 122 K (23% of the absolute temperature; +89 K with its sign) in 11 lowest reported temperatures of growth, most of all on the nitrides, against 79 K for guessing their median. In 11 temperatures of decomposition, many only bounds and none on Cu or Ni, it was off by 264 K (51%; +264 K), or 135 K (26%; +84 K) with graphite, against 66 K. Those figures count as 650 °C the 2 that didn't grow below that, and the 7 that didn't decompose (1 with graphite).", "Against the tabulated enthalpies of 26 whole reactions of 12 precursors (halides, carbonyls and RuO₄), for each molecule of precursor, the mean absolute error was 1.57 eV (47% of the mean size) in rev-vdW-DF2, 1.59 (47%) in r²SCAN+rVV10, 1.94 (57%) in optB88-vdW and 1.76 (52%) in RPBE. Every one was too far uphill in every method, so the methods' spread doesn't show this error. VASP repeated three of them in all but RPBE, and was a further 0.05 to 0.36 eV uphill (2% to 13% of the error). In rev-vdW-DF2, 93 differences between them of over 0.3 eV (5.1 on average) were 15% off, and 95% had the right sign. So rev-vdW-DF2 missed our pass mark (0.5 eV and 15%). For 3 that burn two precursors' ligands, the mean absolute error was 5.53 eV (8.9% of the mean size) in rev-vdW-DF2, 4.46 (7.1%) in r²SCAN+rVV10, 5.67 (9.1%) in optB88-vdW and 4.88 (7.8%) in RPBE. So rev-vdW-DF2 missed our pass mark (the same).", "Against 15 barriers of small molecules on Ru, Rh, Ir and NiAl, derived from measurements (three are those of functionals that match molecular beams, one of them RPBE), the mean absolute error was 0.41 eV (46% of the mean size) in rev-vdW-DF2, 0.50 (55%) in r²SCAN+rVV10, 0.35 (39%) in optB88-vdW and 0.16 (18%) in RPBE. On average rev-vdW-DF2 put the 7 from the gas 0.56 eV (77%) too low, the 5 splittings on the surface 0.29 eV (31%) too low and the 3 recombinations 0.28 eV (22%) too high. In rev-vdW-DF2, 29 differences between them of over 0.2 eV (0.87 on average) were 58% off, and 86% had the right sign. So rev-vdW-DF2 missed our pass mark (0.2 eV and 25%, with differences under 50% off and 85% right in sign). RPBE met it. Trends between faces are barely tested. No measured case had a halogen, a precursor or a large ligand, or was on Mo or a silicide.", "Against 9 binding energies of H, O and small molecules on Ru, Rh and Ir, derived from measurements, the mean absolute error was 0.33 eV (29% of the mean size) in rev-vdW-DF2, 0.49 (43%) in r²SCAN+rVV10, 0.33 (29%) in optB88-vdW and 0.29 (25%) in RPBE. In rev-vdW-DF2, all of them were too strong. RPBE's error is mostly that of NH₃ and two alkanes, which it binds too weakly or not at all. In rev-vdW-DF2, 7 differences between them of over 0.2 eV (0.61 on average) were 25% off, and 100% had the right sign. So rev-vdW-DF2 missed our pass mark (0.2 eV and 25%, with differences under 50% off and 85% right in sign). Trends between faces are barely tested. No measured case had a halogen, a precursor or a large ligand, or was on Mo or a compound."], "this_network": {"fragments": 85, "steps": {"with a saddle": 116, "with no saddle on their lowest proposed path": 1, "with an estimated top": 2, "dropped, since a fragment of theirs falls apart by itself": 1}, "layers": 14}, "how_steps_are_given": "Each functional's list is the reaction energy and the barrier (electronic, in eV), and log10 of the rate constant per second at 200, 300 and 400 °C. All are for the bare face, and count from reactants that lie apart, so crowding changes them. A rate is the constant times each reactant's coverage, and a landing's is for one site at its dose's pressure. The bonds and the prefactor are rev-vdW-DF2's, and the prefactor goes with the electronic barrier at 300 °C. The lists of fastest steps rank only scissions, chosen transfers and desorption, and not additions or most other reverse steps, which may be faster.", "cycle": {"simulation": "rev-vdW-DF2's at 400 °C", "outcome": "no growth of CuAl", "route": "A closed route for one unit of film, which doesn't run at any useful rate. It's pieced together from the commonest steps in any of that simulation's cycles, with a preference for taking up a co-reactant and for ordinary by-products.", "net": {"reaction": "Cu(acac)2(g) + 3/2 [AlI3]2(g) + 5/2 H2(g) → CuAl(s) + 2 Al(acac)I2(g) + 5 HI(g)", "electronic energy, and free energy at 200, 300 and 400 °C with each gas at 1 bar, in eV": {"rev-vdW-DF2": [0.18, -1.36, -1.64, -1.92], "r²SCAN+rVV10": [0.4, -1.14, -1.42, -1.69], "optB88-vdW": [0.48, -1.06, -1.34, -1.62], "RPBE": [0.18, -1.35, -1.63, -1.91]}, "agreement": "The functionals agree on the sign at 300 °C, where they differ by up to 0.30 eV, or 20% of its mean size.", "by_other_methods": {"about": "Enthalpy at 298 K, partly from measurement. The gases and the solid's free atoms are in each method, in Gaussians, with rev-vdW-DF2's vibrations. The atoms condense by their elements' measured enthalpies of sublimation (CRC Handbook, 2000), and a compound forms from its elements in rev-vdW-DF2. It has no spin–orbit coupling, whose lowering of a heavy atom would put deposition further downhill. No rate or simulation uses it. Against the tabulated enthalpies of 12 reductions of gaseous halides and oxides by H₂, the mean absolute error was 0.46 eV (20% of the mean size) in ωB97M-V, 0.55 (23%) in ωB97M(2) and 0.35 (15%) in CCSD(T). So ωB97M-V missed our pass mark (0.5 eV and 15%). On the 26 reactions by which the slabs' methods were checked, the mean absolute error was 0.72 eV (21% of the mean size) in ωB97M-V, 0.85 (25%) in ωB97M(2) and 0.32 (9.4%) in CCSD(T). On the 3 that burn ligands, the mean absolute error was 1.68 eV (2.7% of the mean size) in ωB97M-V, 1.68 (2.7%) in ωB97M(2) and 0.32 (2.1%) in CCSD(T) (on the 1 that gave a value). No scored case had Rh or Ir.", "enthalpy_at_25_°C_eV": {"ωB97M-V": 0.32, "ωB97M(2)": 0.38}}}, "doses": [{"dose": "Cu(acac)2", "sum": "2 CuAl(s) + Cu(acac)2(g) + 4 I* → 3 Cu(s) + 2 Al(acac)I2(g)", "steps": [{"step": "Cu(acac)2(g) → Cu(acac)2*", "rev-vdW-DF2": [-4.41, 0.0, 3.7, 3.7, 3.6], "r²SCAN+rVV10": [-4.57, 0.0, 3.7, 3.7, 3.6], "optB88-vdW": [-4.7, 0.0, 3.7, 3.7, 3.6], "RPBE": [-2.29, 0.0, 3.7, 3.7, 3.6]}, {"step": "Cu(acac)2* → Cu(acac)* + acac*, with no saddle by assumption", "note": "Many starts of Cu(acac)2* fell apart as they relaxed on the learned potential PET-MAD, so the simulation lets it split and rejoin with no saddle, beside any path that has one. DFT didn't test that.", "reaction_energy_eV": {"rev-vdW-DF2": -1.12, "r²SCAN+rVV10": -0.99, "optB88-vdW": -1.19, "RPBE": -0.93}}, {"step": "Cu(acac)* → Cu* + acac*", "rev-vdW-DF2": [0.08, 0.61, 7.9, 9.1, 9.9], "r²SCAN+rVV10": [0.22, 0.72, 6.7, 8.1, 9.1], "optB88-vdW": [0.07, 0.62, 7.8, 9.1, 9.9], "RPBE": [-0.35, 0.17, 12.6, 13.0, 13.1], "bonds_at_the_saddle": "Cu–O 3.33 Å", "log10_prefactor": 14.5}, {"step": "Cu* → Cu(s)", "reaction_energy_eV": {"rev-vdW-DF2": -0.56, "r²SCAN+rVV10": -0.84, "optB88-vdW": -0.5, "RPBE": -0.47}}, {"step": "CuAl(s) → Cu(s) + Al*", "times": "2", "reaction_energy_eV": {"rev-vdW-DF2": 0.6, "r²SCAN+rVV10": 0.85, "optB88-vdW": 0.48, "RPBE": 0.65}}, {"step": "Al* + acac* → Al(acac)*", "times": "2", "note": "Its top is the highest of several saddles.", "rev-vdW-DF2": [-0.51, 0.72, 4.9, 6.2, 7.2], "r²SCAN+rVV10": [-0.54, 0.8, 4.0, 5.5, 6.5], "optB88-vdW": [-0.51, 0.75, 4.5, 5.9, 6.9], "RPBE": [0.03, 0.57, 6.5, 7.5, 8.3], "bonds_at_the_saddle": "Al–O 1.79 Å", "log10_prefactor": 12.5}, {"step": "Al(acac)* + I* → Al(acac)I*", "times": "2", "rev-vdW-DF2": [-0.35, 0.05, 11.4, 11.5, 11.6], "r²SCAN+rVV10": [-0.6, 0.0, 12.2, 12.1, 12.1], "optB88-vdW": [-0.36, 0.07, 11.2, 11.4, 11.5], "RPBE": [-0.53, 0.13, 10.6, 10.8, 11.0], "bonds_at_the_saddle": "Al–I 3.22 Å", "log10_prefactor": 12.0}, {"step": "Al(acac)I* + I* → Al(acac)I2*", "times": "2", "rev-vdW-DF2": [0.65, 0.71, 4.6, 6.0, 6.9], "r²SCAN+rVV10": [0.58, 0.67, 5.0, 6.3, 7.1], "optB88-vdW": [0.66, 0.73, 4.5, 5.8, 6.8], "RPBE": [0.78, 0.86, 3.1, 4.7, 5.8], "bonds_at_the_saddle": "Al–I 2.69 Å", "log10_prefactor": 12.2}, {"step": "Al(acac)I2* → Al(acac)I2(g)", "times": "2", "rev-vdW-DF2": [2.37, 2.37, -4.9, -0.5, 2.5], "r²SCAN+rVV10": [2.51, 2.51, -6.4, -1.8, 1.4], "optB88-vdW": [2.6, 2.6, -7.3, -2.5, 0.8], "RPBE": [0.4, 0.4, 13.0, 13.1, 13.1], "log10_prefactor": 20.3}]}, {"dose": "AlI3", "sum": "3 Cu(s) + 3/2 [AlI3]2(g) → 3 CuAl(s) + 9 I*", "steps": [{"step": "[AlI3]2(g) → 2 AlI3*", "times": "3/2", "rev-vdW-DF2": [-4.03, 0.0, 3.1, 1.4, 0.2], "r²SCAN+rVV10": [-4.09, 0.0, 4.0, 2.5, 1.1], "optB88-vdW": [-4.18, 0.0, 3.4, 1.7, 0.4], "RPBE": [-2.27, 0.0, -0.9, -1.9, -2.6]}, {"step": "AlI3* → AlI2* + I*", "times": "3", "rev-vdW-DF2": [-0.08, 0.15, 11.2, 11.5, 11.7], "r²SCAN+rVV10": [-0.01, 0.35, 9.0, 9.7, 10.1], "optB88-vdW": [-0.06, 0.13, 11.4, 11.6, 11.8], "RPBE": [0.0, 0.36, 9.0, 9.7, 10.1], "bonds_at_the_saddle": "Al–I 3.65 Å", "log10_prefactor": 12.8}, {"step": "AlI2* → AlI* + I*", "times": "3", "rev-vdW-DF2": [-0.13, 0.14, 11.1, 11.3, 11.5], "r²SCAN+rVV10": [0.04, 0.36, 8.7, 9.4, 9.9], "optB88-vdW": [-0.18, 0.05, 12.0, 12.1, 12.2], "RPBE": [-0.12, 0.17, 10.8, 11.1, 11.3], "bonds_at_the_saddle": "Al–I 3.35 Å", "log10_prefactor": 12.6}, {"step": "AlI* → Al* + I*", "times": "3", "rev-vdW-DF2": [-0.14, 0.15, 10.7, 11.0, 11.2], "r²SCAN+rVV10": [-0.07, 0.25, 9.6, 10.0, 10.4], "optB88-vdW": [-0.18, 0.15, 10.7, 11.0, 11.2], "RPBE": [-0.14, 0.18, 10.4, 10.7, 11.0], "bonds_at_the_saddle": "Al–I 3.21 Å", "log10_prefactor": 12.3}, {"step": "Cu(s) + Al* → CuAl(s)", "times": "3", "reaction_energy_eV": {"rev-vdW-DF2": -0.6, "r²SCAN+rVV10": -0.85, "optB88-vdW": -0.48, "RPBE": -0.65}}]}, {"dose": "H2", "sum": "5/2 H2(g) + 5 I* → 5 HI(g)", "steps": [{"step": "H2(g) → H2*", "times": "5/2", "rev-vdW-DF2": [-0.05, 0.0, 5.8, 5.7, 5.7], "r²SCAN+rVV10": [-0.05, 0.0, 5.8, 5.7, 5.7], "optB88-vdW": [-0.06, 0.0, 5.8, 5.7, 5.7], "RPBE": [0.01, 0.01, 5.8, 5.7, 5.7]}, {"step": "H2* → 2 H*", "times": "5/2", "rev-vdW-DF2": [-0.36, 0.49, 6.2, 6.9, 7.3], "r²SCAN+rVV10": [-0.34, 0.64, 4.6, 5.6, 6.2], "optB88-vdW": [-0.46, 0.47, 6.5, 7.1, 7.5], "RPBE": [-0.26, 0.63, 4.7, 5.7, 6.3], "bonds_at_the_saddle": "H–H 0.97 Å", "log10_prefactor": 11.2}, {"step": "H* + I* → HI*", "times": "5", "rev-vdW-DF2": [1.73, 1.8, -5.9, -2.6, -0.2], "r²SCAN+rVV10": [1.77, 1.84, -6.3, -2.8, -0.4], "optB88-vdW": [1.85, 1.91, -7.1, -3.5, -1.0], "RPBE": [1.68, 1.73, -5.2, -1.9, 0.3], "bonds_at_the_saddle": "I–H 1.65 Å", "log10_prefactor": 13.3}, {"step": "HI* → HI(g)", "times": "5", "rev-vdW-DF2": [0.38, 0.38, 10.9, 11.5, 11.8], "r²SCAN+rVV10": [0.38, 0.38, 10.9, 11.5, 11.9], "optB88-vdW": [0.42, 0.42, 10.5, 11.1, 11.6], "RPBE": [-0.02, 0.0, 13.0, 13.1, 13.1], "log10_prefactor": 14.8}]}]}, "competing_reactions": {"fastest_steps_of_each_reactant_and_ligand": {"Cu(acac)2*": [{"step": "Cu(acac)2* → Cu(acac)* + acac*, with no saddle by assumption", "values": "as above"}, {"step": "Cu(acac)2* → Cu(acac)* + acac*", "rev-vdW-DF2": [-1.12, 0.3, 9.5, 10.1, 10.6], "r²SCAN+rVV10": [-0.99, 0.41, 8.4, 9.2, 9.7], "optB88-vdW": [-1.19, 0.28, 9.8, 10.3, 10.7], "RPBE": [-0.93, 0.0, 13.0, 13.1, 13.1], "bonds_at_the_saddle": "Cu–O 2.88 Å", "log10_prefactor": 12.8}, {"step": "Cu(acac)2* → Cu(CH3C(O)CHC(CH2)O)(acac)* + H*", "rev-vdW-DF2": [-0.75, 0.7, 5.2, 6.2, 7.0], "r²SCAN+rVV10": [-0.74, 0.86, 3.5, 4.8, 5.8], "optB88-vdW": [-0.86, 0.64, 5.9, 6.8, 7.5], "RPBE": [-0.37, 0.86, 3.5, 4.8, 5.8], "bonds_at_the_saddle": "C–H 1.64 Å", "log10_prefactor": 12.4}, {"step": "Cu(acac)2* → Cu(acac)2(g)", "rev-vdW-DF2": [4.41, 4.41, -28.3, -20.1, -14.5], "r²SCAN+rVV10": [4.57, 4.57, -30.0, -21.6, -15.7], "optB88-vdW": [4.7, 4.7, -31.4, -22.7, -16.7], "RPBE": [2.29, 2.29, -5.7, -1.5, 1.4], "log10_prefactor": 18.6}], "AlI3*": [{"step": "AlI3* → AlI2* + I*", "values": "as above"}, {"step": "AlI3* → AlI3(g)", "rev-vdW-DF2": [2.52, 2.52, -8.8, -4.3, -1.2], "r²SCAN+rVV10": [2.61, 2.61, -9.8, -5.2, -1.9], "optB88-vdW": [2.61, 2.61, -9.8, -5.1, -1.9], "RPBE": [1.45, 1.45, 2.6, 5.0, 6.8], "log10_prefactor": 17.8}], "H2*": [{"step": "H2* → H2(g)", "rev-vdW-DF2": [0.05, 0.05, 12.0, 12.0, 11.9], "r²SCAN+rVV10": [0.05, 0.05, 12.1, 12.0, 11.9], "optB88-vdW": [0.06, 0.06, 11.9, 11.9, 11.8], "RPBE": [-0.01, 0.0, 12.7, 12.5, 12.4], "log10_prefactor": 12.4}, {"step": "H2* → 2 H*", "values": "as above"}], "acac*": [{"step": "acac* → CH3CCHC(CH3)O* + O*", "rev-vdW-DF2": [-0.55, 0.29, 8.9, 9.3, 9.7], "r²SCAN+rVV10": [-0.32, 0.53, 6.4, 7.3, 7.9], "optB88-vdW": [-0.67, 0.15, 10.4, 10.6, 10.7], "RPBE": [-0.16, 0.64, 5.2, 6.2, 7.0], "bonds_at_the_saddle": "C–O 1.98 Å", "log10_prefactor": 11.9}, {"step": "acac* → CH3C(CH)O* + CH3CO*", "rev-vdW-DF2": [0.01, 0.48, 7.0, 7.8, 8.3], "r²SCAN+rVV10": [0.18, 0.67, 5.0, 6.1, 6.9], "optB88-vdW": [-0.09, 0.38, 8.1, 8.6, 9.1], "RPBE": [0.03, 0.72, 4.4, 5.7, 6.5], "bonds_at_the_saddle": "C–C 2.10 Å", "log10_prefactor": 12.0}, {"step": "acac* → CH3C(O)CHC(CH2)O* + H*", "rev-vdW-DF2": [-0.42, 0.75, 5.1, 6.1, 6.9], "r²SCAN+rVV10": [-0.36, 0.93, 3.2, 4.6, 5.6], "optB88-vdW": [-0.51, 0.71, 5.5, 6.5, 7.2], "RPBE": [-0.21, 1.14, 0.9, 2.7, 4.0], "bonds_at_the_saddle": "C–H 1.64 Å", "log10_prefactor": 12.8}]}, "the_precursor_alone": {"about": "One dose and purge of the precursor on the clean face at 400 °C, in rev-vdW-DF2's simulation.", "gases_given_off_less_taken_up_per_nm2": {"Cu(acac)2(g)": -3.9, "H2(g)": 2.8, "CH3CHO(g)": 2.1, "CH2CHCHCCH2(g)": 1.7, "CH3CCH(g)": 0.84, "CH3C(O)CHCCH2(g)": 0.73, "CH2CCHCCH(g)": 0.4}, "left_on_each_nm2": {"O*": 7.2, "Al(acac)*": 2.3, "CHCC*": 1.3, "Cu*": 0.58, "CH3C(O)CHC(CH2)O*": 0.29, "Al*": 0.24}, "one_of_its_routes": "22/5 CuAl(s) + Cu(acac)2(g) → 3/5 Cu9Al4(s) + 2 Al(acac)*", "steps": [{"step": "Cu(acac)2(g) → Cu(acac)2*", "values": "as above"}, {"step": "Cu(acac)2* → Cu(acac)* + acac*, with no saddle by assumption", "values": "as above"}, {"step": "Cu(acac)* → Cu* + acac*", "values": "as above"}, {"step": "Cu* → Cu(s)", "values": "as above"}, {"step": "9/5 CuAl(s) → 1/5 Cu9Al4(s) + Al*", "times": "22/9", "reaction_energy_eV": {"rev-vdW-DF2": 0.4, "r²SCAN+rVV10": 0.63, "optB88-vdW": 0.31, "RPBE": 0.45}}, {"step": "Al* + acac* → Al(acac)*", "times": "2", "values": "as above"}, {"step": "9/4 Cu(s) + Al* → 1/4 Cu9Al4(s)", "times": "4/9", "reaction_energy_eV": {"rev-vdW-DF2": -0.84, "r²SCAN+rVV10": -1.13, "optB88-vdW": -0.69, "RPBE": -0.91}}]}, "by_thermodynamics": {"about": "Each reactant's most favourable overall reaction by itself or with the film, whatever its rate, among the calculated solids and this network's gases, by rev-vdW-DF2's free energy at 300 °C.", "Cu(acac)2": {"reaction": "106/5 CuAl(s) + Cu(acac)2(g) → 37/15 Cu9Al4(s) + 4/3 Al2O3(s) + 13/6 Al4C3(s) + 7/2 CH4(g)", "electronic energy, and free energy at 200, 300 and 400 °C with each gas at 1 bar, in eV": {"rev-vdW-DF2": [-17.23, -18.26, -18.37, -18.51], "r²SCAN+rVV10": [-18.86, -19.88, -20.0, -20.13], "optB88-vdW": [-18.73, -19.76, -19.87, -20.01], "RPBE": [-13.02, -14.05, -14.16, -14.3]}, "agreement": "The functionals agree on the sign at 300 °C, where they differ by up to 5.84 eV, or 32% of its mean size."}, "AlI3": "none", "H2": "none"}, "decomposition_in_the_gas": {"method": "Single points in Gaussian bases in our DFT code, on PBE0-D3(BJ) structures, for the single steps that a search with the learned potential OrbMol-v2 found likeliest. Saddles have transition-state theory's rates, and bonds that break without one a ceiling, from rejoining at every collision. The rates are for 10 Pa of the vapour in 100 Pa of N2, and are forward ones alone, so less is lost where the products rejoin. Surfaces, chains and routes of several steps aren't counted, and can be far faster. Against 5 measured rates of silanes' and aluminium alkyls' eliminations at high pressure, the rates were off by a mean factor of 18.1 in ωB97M-V, 19.8 in PBE0-D3(BJ) and 86.0 in r²SCAN-D4. As free-energy barriers, in ωB97M-V, 8 differences between them of over 0.2 eV (0.68 on average) were 29% off, and 100% had the right sign. So ωB97M-V missed our pass mark (tenfold, with differences under 50% off and 85% right in sign). No transition metal's rate was checked, nor the slowing at low pressure. These rates aren't in the simulation.", "Cu(acac)2": {"fastest_at_400_°C": "Cu(acac)2 → Cu(acac) + acac", "log10 of a ceiling on the calculated channels' forward rate per second at 200, 300 and 400 °C": {"ωB97M-V": [-11.2, -6.0, -2.1], "PBE0-D3(BJ)": [-11.6, -6.8, -3.0], "r²SCAN-D4": [-8.2, -4.2, -1.4], "ωB97M(2)": [-9.2, -4.1, -0.4]}}, "AlI3": {"fastest_at_400_°C": "AlI3 → AlI2 + I", "log10 of a ceiling on the calculated channels' forward rate per second at 200, 300 and 400 °C": {"ωB97M-V": [-21.0, -15.3, -11.3], "PBE0-D3(BJ)": [-20.9, -15.2, -11.2], "r²SCAN-D4": [-20.4, -14.8, -10.9], "ωB97M(2)": [-22.0, -16.1, -12.0], "CCSD(T)": [-21.9, -16.1, -12.0]}, "notes_on_the_results": {"doubts": ["The splitting of Al2I6 isn't counted as decomposition. In ωB97M-V, 14.1% of the formula units in 10 Pa are single AlI3 at 100 °C, and 100% at 400 °C. The total lacks their reactions with each other, and the oligomers' own channels."]}}, "H2": {"fastest_at_400_°C": "H2 → 2 H", "log10 of a ceiling on the calculated channels' forward rate per second at 200, 300 and 400 °C": {"ωB97M-V": [-39.8, -31.6, -25.8], "PBE0-D3(BJ)": [-38.0, -30.1, -24.5], "r²SCAN-D4": [-39.4, -31.3, -25.6], "ωB97M(2)": [-39.8, -31.6, -25.8], "CCSD(T)": [-40.2, -31.9, -26.1]}}}}, "simulated_growth": {"about": "Simulated every 25 °C. Growth is the metal's atoms a nm² in the last cycle, and counts from 0.15. It's unlimited, as in chemical vapour deposition, if it's over 30 or if a dose of the precursor by itself still deposits over a quarter as much after 200 to 1,900 s of it, on the shared steps, which lack any traps or routes that this cycle's add. That deposit may then still be changing, by tenfold or more. What one reactant deposits otherwise is named at about that share, and etching is a net loss of the metal. Such rates assume an endless supply of gas. Self-limited growth needn't be saturated, since the cycle may clear the residues that stop a reactant by itself. A window is where growth is self-limited, the metal's share of the deposit is within 9 at.% of the film's, the precursor doesn't go on depositing with its residues, and no foreign solid is named. One is named only if it's favoured at the end of every dose (in unlimited growth, of the precursor's), among the elements and the incomplete set of compounds, nearly all binary, that were calculated. The face also has to hold over one atom a nm² of each of its foreign elements, even if only in whole ligands, so a solid may be favoured within a window too. Of several, the one that gains most for each of its atoms is named, though another may be more stable. All four functionals put every checked deposition from a halide, a carbonyl or RuO4 too far uphill, by about half of its enthalpy's mean size, so a lack of growth, or etching, may be false even where they agree.", "doubt": "Any metal from the precursor by itself grows at this compound face's rates, though it would soon cover the face, so such growth may be false. As the precursor lands, a ligand already lets go of much of its hold on the metal, so its binding includes that, and its first barriers aren't those of the whole molecule. Whether a search finds such a form is partly chance, and can make similar precursors' binding differ by over 2 eV. The precursor's carbon has no sink in the model's main runs, so any that stays shuts the face, and limits the growth by assumption. A lack of deposition by the precursor alone, or a window's upper end, is therefore no sign that it's stable. In the other limit, if its carbon can also become graphite with no barrier, which may be too easy, the precursor alone still stops up to 650 °C in rev-vdW-DF2. Other residues, or fragments that don't reach bare C, can still shut the face, so that is no sign of stability either. Up to 400 °C the film is etched as CuI in only some functionals (325 to 400 °C in RPBE), so that may be their error. At 325 °C that gas's vapour pressure is about 1e-6 Pa in rev-vdW-DF2, 1e-10 Pa in r²SCAN+rVV10, 1e-7 Pa in optB88-vdW and 1e1 Pa in RPBE. Near or below the simulated amounts of O*, DFT's layers rebuild the face or react, so their saturation is unsure, and a real face may go on reacting.", "rev-vdW-DF2": {"outcomes": {"50 to 350 °C": "no growth of CuAl, with solid Al2O3 favoured", "375 to 450 °C": "no growth of CuAl", "475 to 525 °C": "etching", "550 to 650 °C": "etching; a dose converts or removes nearly all of the main solid within reach, so the amounts may depend on that assumed depth"}, "°C": [100, 150, 200, 250, 300, 350, 400], "Cu in a cycle": [0, 0, 0, 0, -0.018, 0, 0], "Al in a cycle": [0, 0, 0, 0, -0.019, -0.047, 0], "Cu from the precursor alone, with no sink for its carbon": [0, 0, 0, 0, 0, 0, 0], "Cu from the precursor alone, if its residues can form solids, and its carbon graphite, with no barrier": [0, 0, 0, 0, 0, 0, 0], "still_changing_in_the_last_cycle": "50, 300 and 350 °C", "where_the_film_loses_almost_only_Al,_which_can't_last": "325 °C", "C left in broken ligands by its first dose": [13, 12, 12, 11, 10, 6.0, 5.5], "at_400_°C_where_the_cycles_give_no_growth": {"left_on_each_nm2": {"O*": 11, "Cu*": 8.2, "I*": 4.8, "CuI*": 0.13}}}, "r²SCAN+rVV10": {"outcomes": {"50 to 650 °C": "no growth of CuAl, with solid Al2O3 favoured"}, "°C": [100, 150, 200, 250, 300, 350, 400], "Cu in a cycle": [0, 0, 0, 0, 0, 0, 0], "Al in a cycle": [0, 0, 0, 0, 0, 0, 0], "Cu from the precursor alone, with no sink for its carbon": [0, 0, 0, 0, 0, 0, 0], "Cu from the precursor alone, if its residues can form solids, and its carbon graphite, with no barrier": [0, 0, 0, 0, 0, 0, 0], "still_changing_in_the_last_cycle": "50 °C", "C left in broken ligands by its first dose": [14, 13, 13, 12, 12, 7.7, 5.1], "at_400_°C_where_the_cycles_give_no_growth": {"left_on_each_nm2": {"O*": 11, "I*": 3.7, "Cu*": 1.5}, "most_limiting_step": "None was confirmed. Making H* + I* → HI* ten times faster both ways raises the growth a few cycles later from 0.00037 to 0.028, the most of 33 tried that pile up no residue, but that gain fades. Over the last 20 of 200 more cycles the mean growth is 0.00044 with that haste, and 0.00036 without. No other step was followed so long."}}, "optB88-vdW": {"outcomes": {"50 to 300 °C": "no growth of CuAl, with solid Al2O3 favoured", "325 to 450 °C": "no growth of CuAl", "475 to 525 °C": "etching", "550 to 650 °C": "etching; a dose converts or removes nearly all of the main solid within reach, so the amounts may depend on that assumed depth"}, "°C": [100, 150, 200, 250, 300, 350, 400], "Cu in a cycle": [0, 0, 0, 0, 0, 0, -0.0066], "Al in a cycle": [-0.0052, -0.0056, 0, 0, -0.048, 0, -0.0066], "Cu from the precursor alone, with no sink for its carbon": [0, 0, 0, 0, 0, 0, 0], "Cu from the precursor alone, if its residues can form solids, and its carbon graphite, with no barrier": [0, 0, 0, 0, 0, 0, 0], "still_changing_in_the_last_cycle": "150 and 225 °C", "where_the_film_loses_almost_only_Al,_which_can't_last": "275 to 300 °C", "C left in broken ligands by its first dose": [12, 11, 11, 11, 10, 8.8, 5.8], "at_400_°C_where_the_cycles_give_no_growth": {"left_on_each_nm2": {"O*": 11, "Cu*": 8.2, "I*": 5.2, "CuI*": 0.11}}}, "RPBE": {"outcomes": {"50 to 125 °C": "no growth of CuAl, with solid C favoured", "150 to 300 °C": "no growth of CuAl, with solid Al2O3 favoured", "325 to 375 °C": "etching, with solid Al2O3 favoured", "400 to 650 °C": "etching; a dose converts or removes nearly all of the main solid within reach, so the amounts may depend on that assumed depth"}, "°C": [100, 150, 200, 250, 300, 350, 400], "Cu in a cycle": [0, 0, -0.013, 0, -0.035, -0.62, -7.5], "Al in a cycle": [0, 0, -0.014, -0.013, -0.039, -0.62, -7.5], "Cu from the precursor alone, with no sink for its carbon": [0, 0, 0, 0, 0, 0, 0], "Cu from the precursor alone, if its residues can form solids, and its carbon graphite, with no barrier": [0, 0, 0, 0, 0, 0, 0], "still_changing_in_the_last_cycle": "200 to 250 °C", "C left in broken ligands by its first dose": [12, 8.4, 7.8, 7.6, 7.3, 6.3, 3.0], "at_300_°C_where_the_cycles_give_no_growth": {"left_on_each_nm2": {"O*": 8.2, "Cu*": 8.2, "I*": 2.3, "CuI*": 0.24}}}, "rev-vdW-DF2, if every adsorbate crowds every other": {"50 to 650 °C": "no growth of CuAl, with solid Al2O3 favoured"}, "rev-vdW-DF2, if a metal atom can join or leave the film with one halogen, as at a kink": {"50 to 350 °C": "no growth of CuAl, with solid Al2O3 favoured", "375 to 450 °C": "no growth of CuAl", "475 to 525 °C": "etching", "550 to 650 °C": "etching; a dose converts or removes nearly all of the main solid within reach, so the amounts may depend on that assumed depth"}}, "one_simulated_cycle": {"about": "Cycle 30 of rev-vdW-DF2's simulation at 400 °C, on each nm². Only the largest amounts are given.", "doses": [{"dose": "Cu(acac)2", "gases_given_off_less_taken_up": {}, "left_after_its_purge": {"O*": 11, "Cu*": 8.2, "I*": 4.8, "CuI*": 0.13}, "change_in_solids": {}}, {"dose": "AlI3", "gases_given_off_less_taken_up": {"AlI3(g)": -0.88, "AlI(g)": 0.88, "I2(g)": 0.61, "I(g)": 0.082}, "left_after_its_purge": {"O*": 11, "Cu*": 8.2, "I*": 5.2, "CuI*": 0.12}, "change_in_solids": {}}, {"dose": "H2", "gases_given_off_less_taken_up": {"HI(g)": 0.43, "H2(g)": -0.22, "I(g)": 0.005}, "left_after_its_purge": {"O*": 11, "Cu*": 8.2, "I*": 4.8, "CuI*": 0.13}, "change_in_solids": {}}]}, "simulated_window_up_to_400_°C": {"rev-vdW-DF2": "none", "r²SCAN+rVV10": "none", "optB88-vdW": "none", "RPBE": "none", "agreement": "No functional has one.", "rev-vdW-DF2, if every adsorbate crowds every other": "none", "rev-vdW-DF2, if a metal atom can join or leave the film with one halogen, as at a kink": "none"}}